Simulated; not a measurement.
{"formula": "RbMgF3", "space_group": "P6_3/mmc", "property": "point defect", "of": {"defect": "Al on Mg's site", "site": ["Mg", "4f", "1/3", "2/3", 0.6528]}, "method": {"name": "HSE06 supercell at one k-point, with the atoms held where r²SCAN left them after a search in PBEsol, and corrected for its size", "program": "VASP 6.6.1, with our DFT code for the band gap and the permittivities, and pydefect 0.10.1 for the correction"}, "notes": ["Charges from +1 to −1 were calculated, in a supercell of 90 atoms whose images lie 10.1 Å apart. There, at one mean-value k-point, away from Γ, VASP relaxed twelve defect structures with PBEsol, and then, with r²SCAN, the best at each charge that the defect held. A relaxation stops, often at its first step in the second functional, once it is predicted to gain under 4 meV more in the first or 8 meV in the second, and that gain is counted. One that runs out of steps may have up to 50 meV left. The size correction (after Kumagai and Oba) uses a static permittivity of 5.6 to 6.0 by axis. Of two sites it is on the one that is lowest at a charge of +1, by 0.32 eV in PBEsol. Its other charges were started only there, and on another site its levels may differ.", "Only the nearest neighbours are listed, so longer bonds may be left out.", "The remaining notes are on the crystal's structure and ground state.", "The gap of a halide in r²SCAN is typically 25 to 35% too narrow, by our tests."], "caution": "Some of these results are doubtful; see the notes after them.", "values": {"host_band_gap_eV": 9.3, "stable_charges": [1, 0], "further_charges_may_be_stable": true, "transition_levels": [{"charges": "+1/0", "above_valence_band_eV": null, "below_conduction_band_eV": null}]}, "structure": {"cell": {"a": 5.827, "c": 14.191}, "sites": [["Rb", "2b", 0, 0, 0.25], ["Rb", "4f", "1/3", "2/3", 0.0977], ["Mg", "2a", 0, 0, 0], ["Mg", "4f", "1/3", "2/3", 0.6528], ["F", "6h", 0.5202, 0.0404, 0.25], ["F", "12k", 0.1659, 0.3318, 0.5797]], "relaxed_in": "r²SCAN", "starting_structure": "a calculated one from the Materials Project"}, "ground_state": {"method": "r²SCAN", "program": "our DFT code", "energy_above_hull_meV_per_atom": 0, "magnetic_order": "none"}, "notes_on_the_results": {"notes": ["VASP then ran HSE06 on two of the defect's structures and on the perfect cell, with the atoms held. Those are the states that were stable in r²SCAN or might become so, and the hybrid hasn't tested any other charge. The valence-band top is the perfect cell's highest level, moved by r²SCAN's step from its k-point to the true top, and the gap of 9.3 eV is HSE06's by our DFT code.", "As the Fermi level rises through the gap, the defect's charge goes from +1 to 0. (+1/0) isn't settled: at a charge of 0, the study in r²SCAN, with self-interaction taken out, traps its electron, and the hybrid binds it less than that study does, and by under 0.6 eV if at all, on a structure from that study. It isn't known whether the defect can turn negative.", "Counting from the valence-band top, the study from r²SCAN's energies, in the same gap, has (+1/0) at 8.01 eV. That study's energy at a charge of 0 isn't plain r²SCAN's, whose self-interaction tends to spread a carrier. The trapped electron's energy is taken from its orbital, as calculated in the same structure without that carrier. Not all of that study's levels are settled.", "At a charge of +1, it has 6 F at 1.82 to 1.85 Å, where Mg had 6 F at 1.98 to 2.02 Å.", "With self-interaction taken out, the study in r²SCAN traps an electron 1.29 eV from the conduction-band bottom, at a charge of 0. Methods can differ by half an eV or more on such a carrier, even on one structure.", "These further numbers aren't settled. A state at a charge of 0 isn't counted, since a carrier is bound less than in r²SCAN with its self-interaction taken out. If it is counted, then by HSE06's own states, at +1 and 0, (+1/0) lies 0.07 eV below the conduction-band bottom.", "No starting structure put a second electron into the first one's distortion, so a state with two may lie lower than any here, which would deepen its level or add one.", "HSE06 often makes so wide a gap too narrow, by a few tenths of an eV or, in the widest, by over 2 eV, so levels may lie further from one edge or both than is given, and one just inside the true gap may be missed.", "Another form of this crystal is 4 meV per atom lower, so this one may be unstable to a distortion that this supercell can't hold."], "on_the_method": {"known_error": "Twenty donors' levels were 0.13 eV from measured ones on average, but the eight deeper than 0.1 eV were 0.3 off and the worst 1.2."}}, "run_times": {"this_property": ["Our DFT code, r²SCAN single point (30 atoms, 32 k-points): 17 s on 4 vCPUs (AMD EPYC).", "Our DFT code, HSE06 single point (30 atoms, 32 k-points): 97 s on 16 vCPUs (AMD EPYC).", "Our DFT code, r²SCAN single point with band energies (30 atoms, 50 k-points, bands at 4 k-points): 20 s on 4 vCPUs (AMD EPYC).", "Our DFT code, r²SCAN DFPT Γ-point phonons, permittivity and Born charges with their ground state (30 atoms, 32 k-points, further k-points of its own for the field's response): 47 s on 16 vCPUs (AMD EPYC).", "pydefect, finite-size charge corrections, 16 runs: 2 to 3 s each on 4 vCPUs, summing to 37 s.", "Its runs, timed or not, include those on the perfect crystal, and the semilocal search for the defect's structures."]}}